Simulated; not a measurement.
{"formula": "Sc2ZrAg6", "space_group": "C2/m", "property": "orbital make-up of the electronic states", "method": {"name": "r²SCAN, with Löwdin's projections of the states", "program": "our DFT code", "known_error": "In our tests on 61 crystals, our DFT code and VASP agreed within 0.05 eV on a centre and 1 point on a share nine times in ten, but another choice of orbitals often changes a share by 10 to 60% of itself, and typically moves a centre by 0.1 eV, or by 0.3 for an early metal's d and 0.7 for a metal's p."}, "notes": ["Our DFT code projects the states on free atoms' orbitals, made orthogonal by Löwdin's method, and our own script averages over energy, so counts and shares are approximate.", "A shell's centre is the mean energy of the middle 80% of its filled states, over all its element's atoms, and its marks are the means around their 10% and 90% points. Its count includes its share of the bonds, so a formally empty shell has one too.", "Energies are from the Fermi level, and states are counted down to −12 eV, or −17 for Sc 3d and Zr 4d. A shell may have gaps between its marks, so its centre is a mean and needn't be a level. Weight in a distant band can pull a mark far out, and the centre too.", "Densities of states are of both spins, and are converged to about 5%, except beside narrow peaks and in dips. Those at the Fermi level are averaged over about 0.1 eV, so beside a steep edge they take in its tail.", "The rest of the states lies in shells that aren't named, such as most elements' outer s, or in no orbital, as between the atoms. Most metals' empty p shells aren't projected on, so their neighbours' counts and shares take in part of that weight.", "The d shell of Sc is wide enough to take in part of the neighbours' states, so its weight in the filled states and at the Fermi level can be too high."], "structure": {"cell": {"a": 5.05, "b": 15.285, "c": 5.048, "beta": 119.13}, "sites": [["Sc", "4g", 0, 0.1643, 0], ["Zr", "2c", 0, 0, 0.5], ["Ag", "4i", 0.3383, 0, 0.1726], ["Ag", "8j", 0.1666, 0.3332, 0.3349]], "relaxed_in": "r²SCAN", "starting_structure": "a calculated one from the Alexandria database"}, "values": {"filled_shells": {"Sc 3d": {"electrons_per_atom": 1.9, "centre_eV": -2.0, "lower_mark_eV": -5.9, "upper_mark_eV": -0.3}, "Zr 4d": {"electrons_per_atom": 3.2, "centre_eV": -2.34, "lower_mark_eV": -6.1, "upper_mark_eV": -0.4}, "Ag 4d": {"electrons_per_atom": 9.7, "centre_eV": -5.47, "lower_mark_eV": -6.4, "upper_mark_eV": -4.5}}, "states_at_the_fermi_level_per_eV_per_atom": 0.45, "mean_states_per_eV_per_atom_in_ranges_from_the_fermi_level": {"−1.5 to 0 eV": 0.44, "−0.3 to 0 eV": 0.42, "0 to 0.3 eV": 0.89, "0 to 1.5 eV": 0.87}, "shares_at_the_fermi_level_percent": {"Sc 3d": 39, "Zr 4d": 26, "Ag 4d": 7, "the rest": 28}, "states_at_the_fermi_level_per_eV_per_atom_of_its_element": {"Sc 3d": 0.8, "Zr 4d": 1.07, "Ag 4d": 0.049}}, "ground_state": {"method": "r²SCAN", "program": "our DFT code", "energy_above_hull_meV_per_atom": 102, "magnetic_order": "none"}, "notes_on_the_results": {"notes": ["Within 1.5 eV of the Fermi level the density of states, per eV and atom and averaged over about 0.1 eV, is highest (1.24) at the upper end of that range. Within 1.5 eV of the Fermi level it is lowest (0.31) at −0.90 eV."]}, "run_times": {"this_property": ["Our DFT code, r²SCAN single point with density of states (9 atoms, 648 k-points, 3,840-point k-mesh for the density of states): 76 s on 16 vCPUs (AMD EPYC)."]}}